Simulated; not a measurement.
{"formula": "Li5Fe5Si7O24", "space_group": "P1", "property": "relaxed structure and formation energy", "method": {"name": "r²SCAN+U (U = 2.5 eV on Fe)", "program": "dft", "known_error": "On oxides and halides with a U in our tests, it missed measured formation enthalpies by 0.03 eV per atom and volumes by 1% on average."}, "notes": ["A learned potential took the relaxation's first steps, and DFT finished it. No distortion of lower symmetry was looked for, except any that an order of spins or orbitals brings, so the crystal may be unstable against one.", "The hull is built from a list of measured and predicted phases of these elements, in the same method. Most of those were relaxed by a learned potential and then loosely by DFT, which in a few left the potential's cell as it was.", "The energies of the metals with a U, and of O₂, F₂ and Cl₂, each have a shift that is fitted to measured formation enthalpies.", "A label such as Li1 counts that element's sites, in the structure's order.", "The formation energy is relative to bcc Li, Fe's fitted energy, diamond Si and O₂'s fitted energy.", "In our tests on oxides, the gap in r²SCAN with a U missed measured ones by 0.5 eV on average, and was about as often too wide as too narrow.", "r²SCAN+U can choose the wrong magnetic order, or give one to a crystal that really has none."], "caution": "Some of these results are doubtful; see the notes after them.", "values": {"formation_energy_eV_per_atom": -2.49, "energy_above_hull_meV_per_atom": 88, "band_gap_eV": 3.02, "gap_is_direct": false, "least_direct_gap_eV": 3.03, "density_g_per_cm3": 2.65, "volume_Å3_per_atom": 13.68, "magnetic_order": "ferrimagnetic", "kind_of_order_is_decided_in_this_method": false, "net_moment_μB_per_formula_unit": 5.0, "dimensions_of_bonding": 3, "is_polar": true, "nearest_neighbours_Å": {"Si–O": 1.59, "Fe–O": 1.79, "Li–O": 1.86}, "neighbours": {"Li1, Li2 and Li4": "4 O at 1.87 to 2.20 Å [LiO₄, with angles of 73 to 145°]", "Li3 and Li5": "4 O at 1.86 to 2.10 Å [LiO₄, with angles of 78 to 143°]", "Fe1, Fe2, Fe3, Fe4 and Fe5": "4 O at 1.79 to 1.94 Å [FeO₄, with angles of 89 to 124°]", "Si1, Si2, Si3, Si4, Si5, Si6 and Si7": "4 O at 1.59 to 1.65 Å [SiO₄ tetrahedron, angles 99 to 115°]", "O1, O3, O5, O10, O13, O20 and O23": "1 Si at 1.60 to 1.64 Å, 1 Fe at 1.83 to 1.92 Å and 1 Li at 1.91 to 2.03 Å", "O2 and O11": "2 Si at 1.64 to 1.65 Å (152 to 159° apart) and 1 Li at 2.07 to 2.10 Å", "O4, O14 and O17": "1 Si at 1.59 to 1.60 Å and 1 Fe at 1.83 to 1.85 Å (Si–O–Fe 141 to 154°)", "O6, O18 and O22": "2 Fe at 1.79 to 1.84 Å and 1 Li at 1.86 to 1.92 Å", "O7, O12, O15, O16 and O24": "2 Si at 1.61 to 1.64 Å (144 to 161° apart)", "O8, O9, O19 and O21": "1 Si at 1.62 to 1.64 Å, 1 Fe at 1.91 to 1.94 Å and 2 Li at 1.97 to 2.20 Å"}, "shortest_distances_of_other_pairs_Å": {"Li–Li": 2.46, "Li–Si": 2.57, "Li–Fe": 2.68, "Si–Si": 3.1, "Fe–Si": 3.15, "Fe–Fe": 3.35}, "lowest_mixture_of_other_formulas": [{"formula": "LiFeSi2O6", "space_group": "C2/c", "share_of_atoms": 0.61, "formation_energy_eV_per_atom": -2.677, "structure_is_from": "the Materials Project"}, {"formula": "Li2Si2O5", "space_group": "Ccc2", "share_of_atoms": 0.22, "formation_energy_eV_per_atom": -2.916, "structure_is_from": "the Materials Project"}, {"formula": "LiFe5O8", "space_group": "P4_332", "share_of_atoms": 0.171, "formation_energy_eV_per_atom": -1.789, "structure_is_from": "the Materials Project"}], "energy_above_that_mixture_meV_per_atom": 88}, "structure": {"cell": {"a": 7.705, "b": 7.788, "c": 9.352, "alpha": 88.24, "beta": 89.58, "gamma": 89.2}, "sites": [["Li", "1a", 0, 0, 0], ["Li", "1a", 0.0939, 0.6732, 0.7279], ["Li", "1a", 0.302, 0.2614, 0.2687], ["Li", "1a", 0.5035, 0.5098, 0.2642], ["Li", "1a", 0.7858, 0.2366, 0.9842], ["Fe", "1a", 0.1008, 0.1074, 0.73], ["Fe", "1a", 0.3841, 0.1835, -0.0046], ["Fe", "1a", 0.6046, 0.3949, 0.5242], ["Fe", "1a", 0.8814, 0.3221, 0.254], ["Fe", "1a", 0.9588, 0.616, 0.9909], ["Si", "1a", 0.1315, 0.8198, 0.4718], ["Si", "1a", 0.1828, 0.4128, 0.4893], ["Si", "1a", 0.3708, 0.5964, 0.0104], ["Si", "1a", 0.4353, 0.8792, 0.2497], ["Si", "1a", 0.6553, 0.6868, 0.7729], ["Si", "1a", 0.6839, 0.0848, 0.7562], ["Si", "1a", 0.8361, 0.9052, 0.2418], ["O", "1a", 0.0858, 0.322, 0.3589], ["O", "1a", 0.1212, 0.6135, 0.5113], ["O", "1a", 0.1255, 0.9046, 0.6261], ["O", "1a", 0.1535, 0.3166, 0.6414], ["O", "1a", 0.1943, 0.6365, 0.9241], ["O", "1a", 0.2041, 0.0897, 0.9066], ["O", "1a", 0.3134, 0.8608, 0.3907], ["O", "1a", 0.3817, 0.4033, 0.4293], ["O", "1a", 0.3754, 0.4041, 0.0864], ["O", "1a", 0.3951, 0.0634, 0.1753], ["O", "1a", 0.3894, 0.7148, 0.1529], ["O", "1a", 0.5432, 0.6266, 0.9153], ["O", "1a", 0.5799, 0.185, 0.8826], ["O", "1a", 0.5963, 0.5806, 0.6397], ["O", "1a", 0.6157, 0.8904, 0.7456], ["O", "1a", 0.6392, 0.8541, 0.2901], ["O", "1a", 0.6713, 0.1847, 0.6048], ["O", "1a", 0.7105, 0.432, 0.3488], ["O", "1a", 0.8417, 0.1006, 0.1766], ["O", "1a", 0.8598, 0.6563, 0.8097], ["O", "1a", 0.8798, 0.0887, 0.8237], ["O", "1a", 0.9028, 0.4125, 0.0707], ["O", "1a", 0.9123, 0.7993, 0.1089], ["O", "1a", 0.9647, 0.8784, 0.3775]], "relaxed_in": "r²SCAN+U (U = 2.5 eV on Fe)", "before_relaxation": {"source": "a calculated one from the Alexandria database", "space_group": "P1", "cell": {"a": 7.825, "b": 7.905, "c": 9.539, "alpha": 88.78, "beta": 89.66, "gamma": 89.38}, "sites": [["Li", "1a", 0, 0, 0], ["Li", "1a", 0.0864, 0.5802, 0.7349], ["Li", "1a", 0.2968, 0.2524, 0.2795], ["Li", "1a", 0.4996, 0.5027, 0.2718], ["Li", "1a", 0.7855, 0.2357, 0.9878], ["Fe", "1a", 0.0969, 0.1167, 0.731], ["Fe", "1a", 0.3838, 0.1758, 0.0036], ["Fe", "1a", 0.5965, 0.3811, 0.5344], ["Fe", "1a", 0.8775, 0.3187, 0.2625], ["Fe", "1a", 0.9587, 0.6122, 0.9992], ["Si", "1a", 0.1337, 0.8232, 0.473], ["Si", "1a", 0.1771, 0.4191, 0.4965], ["Si", "1a", 0.372, 0.5848, 0.016], ["Si", "1a", 0.4363, 0.8726, 0.251], ["Si", "1a", 0.6572, 0.6723, 0.7805], ["Si", "1a", 0.6806, 0.0726, 0.7644], ["Si", "1a", 0.838, 0.9019, 0.2431], ["O", "1a", 0.0794, 0.3291, 0.3677], ["O", "1a", 0.1249, 0.6208, 0.5226], ["O", "1a", 0.1293, 0.9363, 0.6109], ["O", "1a", 0.136, 0.3372, 0.6516], ["O", "1a", 0.1932, 0.6161, 0.9329], ["O", "1a", 0.1989, 0.0956, 0.9094], ["O", "1a", 0.3162, 0.8497, 0.3902], ["O", "1a", 0.3747, 0.3966, 0.4413], ["O", "1a", 0.381, 0.3958, 0.0942], ["O", "1a", 0.3887, 0.055, 0.1802], ["O", "1a", 0.3936, 0.7073, 0.1547], ["O", "1a", 0.5392, 0.6152, 0.9177], ["O", "1a", 0.5797, 0.1647, 0.8951], ["O", "1a", 0.5993, 0.5676, 0.6469], ["O", "1a", 0.6257, 0.8753, 0.7537], ["O", "1a", 0.6404, 0.8539, 0.2891], ["O", "1a", 0.6508, 0.172, 0.6168], ["O", "1a", 0.7004, 0.4183, 0.3579], ["O", "1a", 0.8487, 0.0977, 0.1851], ["O", "1a", 0.8588, 0.634, 0.8185], ["O", "1a", 0.8784, 0.0904, 0.8229], ["O", "1a", 0.8947, 0.4109, 0.0797], ["O", "1a", 0.9092, 0.8012, 0.1067], ["O", "1a", 0.967, 0.8645, 0.3747]]}}, "notes_on_the_results": {"notes": ["The crystal's relaxation moved far from the starting structure.", "No other structure of this formula was found to lie lower.", "The magnetic order is undecided, since the lowest states are too close to rank with confidence.", "Occupations of the d shells' natural orbitals, out of 1 for each spin, with U = 2.5 eV on Fe: Fe1, majority 0.99 × 5 and minority 0.23, 0.20, 0.16, 0.13, 0.11; Fe2, majority 1.00, 0.99 × 4 and minority 0.24, 0.19, 0.18, 0.13, 0.10; Fe3, majority 0.99 × 5 and minority 0.23, 0.20, 0.17, 0.12, 0.11; Fe4, majority 0.99 × 4, 0.98 and minority 0.24, 0.22, 0.18, 0.13, 0.11. Other sites are left out.", "The band gap is indirect, from the zone-boundary point k = (0.5, 0.5, 0) to Γ. Both edges of the gap belong to the majority spin. The least direct gap within one spin lies at the zone-boundary point k = (0.5, 0.5, 0). Here k is in the reciprocal axes of the conventional cell."]}, "run_times": {"relaxation_and_ground_state": ["The learned potential PET-OMat, first guess at the structure, which DFT may not use (41 atoms): 23 s on 4 vCPUs (AMD EPYC).", "r²SCAN+U single point, 56 runs: from 30 s (41 atoms, 3×3×3 k-mesh, spin-polarised, light settings) to 14 min (82 atoms, 36 k-points, spin-polarised) on 16 vCPUs, summing to 2.0 h.", "r²SCAN+U relaxation, 3 runs (spin-polarised): from 14 min (41 atoms, 3×3×3 k-mesh, 12 steps) to 24 min (41 atoms, 3×3×3 k-mesh, 18 steps) on 16 vCPUs, summing to 57 min.", "r²SCAN+U single point with band energies, 2 runs (41 atoms, 72 k-points, spin-polarised): 4.7 min (bands at 14 k-points) and 7.7 min (bands at 79 k-points) on 16 vCPUs (AMD EPYC).", "Together these used 51 vCPU-hours."]}}